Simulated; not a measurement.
{"formula": "Ca4SbNTe", "space_group": "Cmcm", "property": "phonon spectrum", "method": {"name": "harmonic phonons by finite displacements in r²SCAN+rVV10", "program": "The DFT code for the forces and phonopy 4.13 for the interpolation, with our own scripts for the force constants and sums", "known_error": "In our tests of r²SCAN on insulators without moments, the highest optical frequency at Γ, without any longitudinal shift, was typically 1.3% from the measured one (91 crystals) and the entropy at 298 K 1.2% (62), with nine in ten within about 6 and 4%, but one soft polar mode was 30% too low."}, "notes": ["The force constants are from frozen waves at 6 distinct wavevectors, on a superlattice that is at least 13 Å across.", "The LO–TO splitting is from Born charges and ε∞ found by perturbation theory with r²SCAN.", "The sums over the modes are given whether or not the crystal survives to each temperature, and leave out anharmonicity and thermal expansion.", "An instability between the calculated wavevectors could be missed, as could a weak one to a uniform strain.", "The Debye temperature is that of a Debye spectrum with the same mean frequency, and can lie far from the usual one, which rests on the sound waves.", "The dispersion's lines are in the reciprocal axes of the conventional cell, and run from Γ up to the wave that doubles the primitive cell. A point with * is interpolated, which is least sure for the lowest branches, and can make a real mode imaginary. At ζ = 0 the longitudinal modes have their shift for that direction.", "Wavevectors q are in the reciprocal axes of the conventional cell. After ≡ comes the shortest equivalent one.", "The values leave out spin–orbit coupling.", "The remaining notes are on the crystal's structure and ground state.", "Without spin–orbit coupling, a narrow gap in r²SCAN+rVV10 of a compound of Sb, Te, Hg or Tl can be too wide as well as too narrow.", "With spin–orbit coupling a gap in r²SCAN+rVV10 is usually too narrow, so it needn't be nearer the real one than the gap without."], "structure": {"cell": {"a": 6.736, "b": 15.875, "c": 6.74}, "sites": [["Ca", "4c", 0, 0.0919, 0.25], ["Ca", "4c", 0, 0.403, 0.25], ["Ca", "8d", 0.25, 0.25, 0], ["Sb", "4c", 0, 0.8916, 0.25], ["N", "4c", 0, 0.2513, 0.25], ["Te", "4c", 0, 0.606, 0.25]], "relaxed_in": "r²SCAN+rVV10", "starting_structure": "a calculated one from the Alexandria database"}, "values": {"has_imaginary_modes": false, "highest_frequency_cm-1": 488, "optical_frequencies_at_gamma_cm-1": [80, 80, 91, 91, 96, 97, 97, 97, 102, 104, 104, 120, 120, 122, 135, 143, 145, 145, 149, 149, 151, 165, 170, 182, 201, 202, 202, 212, 226, 253, 255, 255, 324, 345, 356, 384, 384, 465, 467], "frequencies_at_zone_boundary_cm-1": {"q = (1, 0, 0) ≡ (0, 1, 0)": [37, 37, 74, 74, 90, 91, 91, 95, 96, 97, 97, 102, 103, 104, 105, 124, 124, 134, 139, 139, 141, 144, 150, 151, 165, 174, 185, 200, 203, 212, 227, 228, 253, 255, 255, 324, 345, 384, 385, 411, 466, 466], "q = (0, 0, 1/2)": [59, 59, 68, 68, 87, 87, 91, 91, 95, 95, 109, 109, 119, 119, 127, 127, 130, 130, 139, 139, 143, 143, 164, 164, 179, 179, 190, 190, 217, 217, 230, 230, 234, 234, 300, 300, 323, 323, 424, 424, 461, 461], "q = (1/2, 1/2, 0)": [66, 67, 71, 72, 86, 88, 90, 92, 93, 99, 103, 112, 115, 116, 119, 122, 132, 133, 136, 139, 139, 139, 174, 174, 180, 184, 189, 189, 215, 216, 224, 230, 234, 234, 297, 299, 328, 330, 426, 426, 456, 460], "q = (1, 0, 1/2) ≡ (0, 1, 1/2)": [73, 73, 76, 76, 86, 86, 89, 89, 98, 98, 108, 108, 113, 113, 114, 114, 132, 132, 136, 136, 139, 139, 181, 181, 185, 185, 188, 188, 213, 213, 225, 225, 234, 234, 296, 296, 335, 335, 425, 425, 456, 456], "q = (1/2, 1/2, 1/2)": [79, 79, 84, 84, 85, 85, 87, 87, 100, 100, 107, 107, 108, 108, 114, 114, 137, 137, 141, 141, 157, 157, 176, 176, 181, 181, 196, 196, 218, 218, 229, 229, 240, 240, 297, 297, 315, 315, 390, 390, 488, 488]}, "dispersion_cm-1": {"(ζ, 0, 0)": {"ζ = 0": [0, 0, 0, 80, 80, 91, 91, 96, 97, 97, 97, 102, 104, 105, 120, 120, 135, 143, 145, 145, 147, 149, 151, 158, 165, 170, 182, 201, 202, 202, 212, 226, 253, 255, 261, 324, 345, 356, 384, 452, 465, 467], "ζ = 1/2*": [60, 68, 74, 76, 85, 86, 91, 92, 93, 102, 103, 112, 113, 113, 118, 126, 129, 134, 135, 138, 139, 145, 166, 178, 179, 184, 188, 190, 216, 219, 220, 231, 234, 234, 297, 300, 324, 334, 425, 426, 454, 462], "ζ = 1": [37, 37, 74, 74, 90, 91, 91, 95, 96, 97, 97, 102, 103, 104, 105, 124, 124, 134, 139, 139, 141, 144, 150, 151, 165, 174, 185, 200, 203, 212, 227, 228, 253, 255, 255, 324, 345, 384, 385, 411, 466, 466]}, "(0, ζ, 0)": {"ζ = 0": [0, 0, 0, 80, 80, 91, 91, 96, 97, 97, 97, 103, 104, 104, 120, 120, 122, 135, 143, 145, 145, 149, 149, 164, 165, 182, 185, 201, 202, 202, 212, 240, 253, 255, 255, 324, 345, 384, 384, 415, 465, 467], "ζ = 1/2*": [25, 25, 53, 77, 77, 91, 91, 96, 96, 98, 101, 101, 101, 104, 116, 122, 123, 139, 140, 142, 143, 150, 150, 155, 165, 174, 186, 201, 202, 212, 213, 237, 252, 255, 255, 324, 345, 384, 385, 413, 465, 466], "ζ = 1": [37, 37, 74, 74, 90, 91, 91, 95, 96, 97, 97, 102, 103, 104, 105, 124, 124, 134, 139, 139, 141, 144, 150, 151, 165, 174, 185, 200, 203, 212, 227, 228, 253, 255, 255, 324, 345, 384, 385, 411, 466, 466]}, "(0, 0, ζ)": {"ζ = 0": [0, 0, 0, 80, 80, 91, 92, 96, 97, 97, 97, 102, 104, 104, 120, 122, 135, 143, 145, 145, 147, 149, 151, 157, 165, 170, 182, 201, 202, 202, 212, 226, 253, 255, 261, 324, 345, 356, 384, 452, 465, 467], "ζ = 1/4*": [29, 40, 59, 81, 83, 83, 87, 93, 95, 99, 105, 108, 109, 117, 118, 125, 133, 134, 138, 142, 147, 148, 158, 166, 172, 176, 178, 195, 199, 217, 218, 229, 245, 249, 273, 320, 330, 344, 395, 453, 455, 465], "ζ = 1/2": [59, 59, 68, 68, 87, 87, 91, 91, 95, 95, 109, 109, 119, 119, 127, 127, 130, 130, 139, 139, 143, 143, 164, 164, 179, 179, 190, 190, 217, 217, 230, 230, 234, 234, 300, 300, 323, 323, 424, 424, 461, 461]}}, "density_of_states": {"bin_width_cm-1": 25, "percent_of_modes": [0, 1, 4, 17, 16, 12, 8, 7, 8, 7, 1, 2, 4, 2, 1, 2, 2, 1, 3, 1]}, "mean_frequency_cm-1": 185, "mean_frequency_by_element_cm-1": {"Ca": 180, "Sb": 100, "N": 386, "Te": 91}, "debye_temperature_of_the_mean_frequency_K": 355, "widest_gap_cm-1": 0, "zero_point_energy_meV_per_atom": 34.4, "vibrational_free_energy_meV_per_atom": {"50 K": 34, "100 K": 30, "200 K": 12, "298 K": -17, "600 K": -149, "1000 K": -382}, "vibrational_entropy_J_per_K_mol_atoms": {"50 K": 3.4, "100 K": 11.2, "200 K": 23.9, "298 K": 32.8, "600 K": 49.4, "1000 K": 62.0}, "isochoric_heat_capacity_J_per_K_mol_atoms": {"50 K": 7.3, "100 K": 15.1, "200 K": 21.1, "298 K": 23.0, "600 K": 24.4, "1000 K": 24.7}, "isochoric_specific_heat_at_298_K_J_per_g_K": 0.379, "mean_on_site_force_constant_N_per_m": {"Ca": 87, "Sb": 79, "N": 129, "Te": 67}, "rms_displacement_along_one_axis_at_298_K_Å": {"Ca": 0.099, "Sb": 0.09, "N": 0.086, "Te": 0.095}, "rms_displacement_along_one_axis_at_0_K_Å": {"Ca": 0.052, "Sb": 0.039, "N": 0.059, "Te": 0.04}, "rms_displacement_by_axis_at_298_K_Å": {"Ca": {"a": 0.099, "b": 0.098, "c": 0.1}, "Sb": {"a": 0.093, "b": 0.085, "c": 0.093}, "N": {"a": 0.078, "b": 0.1, "c": 0.078}, "Te": {"a": 0.097, "b": 0.088, "c": 0.098}}}, "ground_state": {"method": "r²SCAN+rVV10", "program": "dft", "energy_above_hull_meV_per_atom": 26, "magnetic_order": "none"}, "notes_on_the_results": {"notes": ["The optical frequencies at Γ are without the shift of the longitudinal modes, which takes none above the highest.", "The zone's boundary is listed only where a wave doubles the cell. The softest mode there has 36% of its kinetic energy on Ca, 31% on Sb and 30% on Te, and moves the atoms mostly along a.", "The spectrum has no gap wider than 6 cm⁻¹."]}, "run_times": {"this_property": ["r²SCAN+rVV10 single point, 63 runs: from 22 s (14 atoms, 192 k-points) to 94 s (28 atoms, 96 k-points) on 16 vCPUs, summing to 61 min.", "r²SCAN DFPT permittivity and Born charges with their ground state (14 atoms, 72 k-points, further k-points of its own for the field's response): 84 s on 16 vCPUs (AMD EPYC).", "phonopy, phonon spectrum and thermal properties from given force constants (14 atoms): 3 s on 4 vCPUs (AMD EPYC).", "phonopy, phonon density of states from given force constants (14 atoms): 2 s on 4 vCPUs (AMD EPYC).", "phonopy, phonon dispersion from given force constants (14 atoms): 1 s on 4 vCPUs (AMD EPYC).", "Together these used 17 vCPU-hours."]}}